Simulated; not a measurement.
{"formula": "Y3Cu2Ga3", "space_group": "Cmcm", "property": "relaxed structure and formation energy", "method": {"name": "r²SCAN", "program": "dft", "known_error": "On alloys and other crystals with few anions or none in our tests, it missed measured formation enthalpies by 0.05 eV per atom and volumes by 1.5% on average. Its competing phases and elements may have used any of our builds. Put on one zero, their energies agreed within 0.13 meV per atom in nine of ten, but about one magnetic run in fifty ended in another state."}, "notes": ["A learned potential took the relaxation's first steps, and DFT finished it. No distortion of lower symmetry was looked for, except any that an order of spins or orbitals brings, so the crystal may be unstable against one.", "The hull is built from a list of measured and predicted phases of these elements, in the same method. Most of those were relaxed by a learned potential and then loosely by DFT, which in a few left the potential's cell as it was.", "In our tests the cohesive energies of 22 transition metals missed by 0.4 eV per atom on average, and a compound carries its elements' errors in proportion.", "The states at the Fermi level are averaged over about 0.1 eV.", "A label such as Y1 counts that element's sites, in the structure's order.", "The formation energy is relative to hcp Y (ferromagnetic in r²SCAN, unlike the real metal; the moments lower that metal by about 40 meV per Y atom), fcc Cu and α-Ga.", "Our list of phases has no other structure of this formula, so none was compared."], "structure": {"cell": {"a": 4.3, "b": 10.325, "c": 14.449}, "sites": [["Y", "4c", 0, 0.1266, 0.25], ["Y", "8f", 0, 0.4024, 0.1067], ["Cu", "8f", 0, 0.3013, 0.6004], ["Ga", "4c", 0, 0.8331, 0.25], ["Ga", "8f", 0, 0.1154, 0.0395]], "relaxed_in": "r²SCAN", "before_relaxation": {"source": "a calculated one from the Alexandria database", "space_group": "Cmcm", "cell": {"a": 4.329, "b": 10.391, "c": 14.512}, "sites": [["Y", "4c", 0, 0.127, 0.25], ["Y", "8f", 0, 0.4043, 0.1075], ["Cu", "8f", 0, 0.2998, 0.6003], ["Ga", "4c", 0, 0.8352, 0.25], ["Ga", "8f", 0, 0.1155, 0.0392]]}}, "values": {"formation_energy_eV_per_atom": -0.609, "energy_above_hull_meV_per_atom": 17, "cohesive_energy_eV_per_atom": 4.19, "band_gap_eV": 0.0, "states_at_fermi_level_per_eV_per_atom": 0.52, "unenhanced_sommerfeld_coefficient_mJ_per_K2_per_mol_of_atoms": 1.23, "density_g_per_cm3": 6.24, "volume_Å3_per_atom": 20.05, "magnetic_order": "none", "dimensions_of_bonding": 3, "is_polar": false, "nearest_neighbours_Å": {"Cu–Ga": 2.48, "Y–Cu": 3.01, "Y–Ga": 3.02}, "neighbours": {"Y1": "5 Ga (3 at 3.03 and 2 at 3.04 Å), 4 Cu at 3.14 Å and 6 Y (2 at 3.52 and 4 at 3.78 Å)", "Y2": "4 Cu (2 at 3.01, 1 at 3.06 and 1 at 3.17 Å), 7 Ga at 3.02 to 3.23 Å and 4 Y (1 at 3.52, 1 at 3.69 and 2 at 3.78 Å)", "Cu": "4 Ga (2 at 2.48, 1 at 2.57 and 1 at 2.79 Å) and 6 Y at 3.01 to 3.17 Å", "Ga1": "2 Cu at 2.57 Å (115° apart) and 7 Y (3 at 3.03 and 4 at 3.07 Å)", "Ga2": "3 Cu (2 at 2.48 and 1 at 2.79 Å), 1 Ga at 2.64 Å and 6 Y at 3.02 to 3.23 Å"}, "shortest_distances_of_other_pairs_Å": {"Cu–Cu": 3.76}, "lowest_mixture_of_other_formulas": [{"formula": "YCuGa", "space_group": "Pnma", "share_of_atoms": 0.75, "formation_energy_eV_per_atom": -0.58, "structure_is_from": "Alexandria"}, {"formula": "YGa", "space_group": "Cmcm", "share_of_atoms": 0.25, "formation_energy_eV_per_atom": -0.764, "structure_is_from": "the Materials Project"}], "energy_above_that_mixture_meV_per_atom": 17}, "notes_on_the_results": {"notes": ["The relaxed crystal is itself among the listed phases, one from Alexandria.", "No lower state came from starting with parallel or opposed spins."]}, "run_times": {"relaxation_and_ground_state": ["The learned potential PET-MAD, first guess at the structure, which DFT may not use (16 atoms): 14 s on 4 vCPUs (AMD EPYC).", "r²SCAN single point, 10 runs: from 17 s (16 atoms, 120 k-points, light settings) to 96 s (32 atoms, 60 k-points, spin-polarised, light settings) on 4 vCPUs, summing to 7.9 min.", "r²SCAN single point (16 atoms, 120 k-points, spin-polarised, light settings): 15 s on 16 vCPUs (AMD EPYC).", "r²SCAN relaxation (16 atoms, 120 k-points, 5 steps): 40 s on 4 vCPUs (Intel Xeon 6975P-C).", "r²SCAN single point with band energies (16 atoms, 160 k-points, bands at 147 k-points): 57 s on 4 vCPUs (AMD EPYC 9R45).", "Together these used 43 vCPU-minutes."]}}